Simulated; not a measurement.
{"material": "amorphous Ga₀.₈Zn₀.₂O₁.₄ on GaN", "family": "amorphous insulators on GaN and silicon carbide", "design": {"channel": "GaN", "host": "Ga", "guest": "Zn", "share": 0.2, "nitrogen": 0}, "what": "one periodic stack of amorphous Ga₀.₈Zn₀.₂O₁.₄ and GaN(0001), with two interfaces", "formula": "Ga164Zn11H18N120O86", "method": "Quenched from the melt with the learned potential PET-MAD, and partly relaxed in r²SCAN with the channel's inner planes held. The barriers use this stack's line-up, HSE06 edges for the channel, and dielectric-dependent PBE0 edges for the vibrating glass. The channel is two mirrored halves, whose backs are capped with hydrogen and face each other across a gap.", "check_against_measurements": {"summary": "Barriers for holes were compared with 18 photoemission values from three groups, mostly of simple oxides on GaN. A change of insulator within one group's values was 0.63 eV off, against 1.03 eV for predicting no change, but among the metal oxides alone it was hardly better than predicting no change. Barriers for electrons failed the same check (1.6 eV off, no better than no change), and oxynitrides, the interface's own dipole and the other properties are unchecked.", "properties": {"barrier for holes": {"bar": "missed, with an error in a change of 0.63 eV, where 0.5 was allowed and predicting no change gives 1.03", "least_change_taken_as_resolved": "0.65 eV"}}, "failed": {"barrier for electrons": "an error in a change of 1.63 eV, against a bar of 0.50 and 1.60 for predicting no change"}}, "known_limit": "Against 12 measured cases on GaN and SiC, ten of this method's conduction edges were within about 0.8 eV, as often high as low. MgO's was about 3 eV too low, and that of an oxide of Al and Ti 1.5 eV too high. So a change in the barrier for electrons between insulators was no better than predicting none.", "caveats": ["By our own rule, a cell is partly crystallised if its cations' strongest Bragg peak is over half a perfect crystal's. Glassy ones have 0.15 to 0.4 of it, and some lie between.", "The hybrid's gaps of these glasses can miss those of real films by about 2 eV either way. Silica's is 9.9 eV against a measured 8.9 (Afanas'ev and Stesmans, 2000), and MgO's barriers on GaN are 2.3 eV for holes and 0.1 for electrons, against a measured 1.2 and 2.8 (Supardan and colleagues, 2019)."], "against_photoemission": "This very pair wasn't compared. In the check's Ga₂O₃ on GaN, the insulator's conduction edge over the channel's valence edge is 0.38 eV below one group's measured value, and the barrier for holes is within 0.1 eV of one group's measured value. This design may miss by another amount.", "quench_ps": 14.1, "partly_crystallised": false, "strongest_bragg_peak_of_the_cations": 0.236, "barriers_ev": {"electrons": 0.111, "holes": 1.374}, "r2scan_gap_at_one_k_point_ev": 2.055, "largest_force_left_ev_angstrom": 0.297, "structure_from_learned_potential": {"lattice_angstrom": [[9.567, 5.524, 0.0], [-9.567, 5.524, 0.0], [0.0, 0.0, 46.48]], "sites_fractional": [["Ga", 0.0014, 0.5022, 0.6053], ["Ga", 0.1733, 0.8424, 0.6064], ["Ga", 0.0028, 0.0035, 0.6026], ["Ga", 0.1684, 0.3334, 0.6058], ["Ga", 0.3365, 0.6656, 0.6036], ["Ga", 0.3383, 0.1697, 0.601], ["Ga", 0.5022, 0.5038, 0.601], ["Ga", 0.6693, 0.8347, 0.6012], ["Ga", 0.5023, 0.9983, 0.6031], ["Ga", 0.6697, 0.3361, 0.6031], ["Ga", 0.8367, 0.6679, 0.6032], ["Ga", 0.839, 0.1733, 0.6026], ["N", 0.1683, 0.6713, 0.5922], ["N", 0.3374, 0.0018, 0.5896], ["N", 0.1699, 0.1694, 0.5898], ["N", 0.3313, 0.4976, 0.5895], ["N", 0.5013, 0.8316, 0.5886], ["N", 0.5045, 0.337, 0.5887], ["N", 0.672, 0.6696, 0.589], ["N", 0.8361, 0.0039, 0.5891], ["N", 0.6682, 0.169, 0.59], ["N", 0.8366, 0.5018, 0.5898], ["N", 0.0049, 0.8357, 0.5906], ["N", 0.0058, 0.3394, 0.5903], ["Ga", 0.1666, 0.6674, 0.549], ["Ga", 0.3335, 0.9994, 0.5477], ["Ga", 0.1669, 0.1677, 0.5478], ["Ga", 0.332, 0.4992, 0.5478], ["Ga", 0.4997, 0.8328, 0.5473], ["Ga", 0.501, 0.3338, 0.5471], ["Ga", 0.6678, 0.6672, 0.5472], ["Ga", 0.8338, 0.0007, 0.5474], ["Ga", 0.6666, 0.1669, 0.5478], ["Ga", 0.8341, 0.5001, 0.5479], ["Ga", 0.0013, 0.8336, 0.5483], ["Ga", 0.0014, 0.3347, 0.5482], ["N", 0.0, 0.5, 0.534], ["N", 0.1667, 0.8333, 0.534], ["N", 0.0, 0.0, 0.534], ["N", 0.1667, 0.3333, 0.534], ["N", 0.3333, 0.6667, 0.534], ["N", 0.3333, 0.1667, 0.534], ["N", 0.5, 0.5, 0.534], ["N", 0.6667, 0.8333, 0.534], ["N", 0.5, 0.0, 0.534], ["N", 0.6667, 0.3333, 0.534], ["N", 0.8333, 0.6667, 0.534], ["N", 0.8333, 0.1667, 0.534], ["Ga", 0.0, 0.5, 0.4919], ["Ga", 0.1667, 0.8333, 0.4919], ["Ga", 0.0, 0.0, 0.4919], ["Ga", 0.1667, 0.3333, 0.4919], ["Ga", 0.3333, 0.6667, 0.4919], ["Ga", 0.3333, 0.1667, 0.4919], ["Ga", 0.5, 0.5, 0.4919], ["Ga", 0.6667, 0.8333, 0.4919], ["Ga", 0.5, 0.0, 0.4919], ["Ga", 0.6667, 0.3333, 0.4919], ["Ga", 0.8333, 0.6667, 0.4919], ["Ga", 0.8333, 0.1667, 0.4919], ["N", 0.1667, 0.6667, 0.4781], ["N", 0.3333, 1.0, 0.4781], ["N", 0.1667, 0.1667, 0.4781], ["N", 0.3333, 0.5, 0.4781], ["N", 0.5, 0.8333, 0.4781], ["N", 0.5, 0.3333, 0.4781], ["N", 0.6667, 0.6667, 0.4781], ["N", 0.8333, 1.0, 0.4781], ["N", 0.6667, 0.1667, 0.4781], ["N", 0.8333, 0.5, 0.4781], ["N", 0.0, 0.8333, 0.4781], ["N", 1.0, 0.3333, 0.4781], ["Ga", 0.1667, 0.6667, 0.436], ["Ga", 0.3333, 1.0, 0.436], ["Ga", 0.1667, 0.1667, 0.436], ["Ga", 0.3333, 0.5, 0.436], ["Ga", 0.5, 0.8333, 0.436], ["Ga", 0.5, 0.3333, 0.436], ["Ga", 0.6667, 0.6667, 0.436], ["Ga", 0.8333, 1.0, 0.436], ["Ga", 0.6667, 0.1667, 0.436], ["Ga", 0.8333, 0.5, 0.436], ["Ga", 0.0, 0.8333, 0.436], ["Ga", 1.0, 0.3333, 0.436], ["N", 0.0, 0.5, 0.4222], ["N", 0.1667, 0.8333, 0.4222], ["N", 0.0, 0.0, 0.4222], ["N", 0.1667, 0.3333, 0.4222], ["N", 0.3333, 0.6667, 0.4222], ["N", 0.3333, 0.1667, 0.4222], ["N", 0.5, 0.5, 0.4222], ["N", 0.6667, 0.8333, 0.4222], ["N", 0.5, 0.0, 0.4222], ["N", 0.6667, 0.3333, 0.4222], ["N", 0.8333, 0.6667, 0.4222], ["N", 0.8333, 0.1667, 0.4222], ["Ga", 0.0, 0.5, 0.3801], ["Ga", 0.1667, 0.8333, 0.3801], ["Ga", 0.0, 0.0, 0.3801], ["Ga", 0.1667, 0.3333, 0.3801], ["Ga", 0.3333, 0.6667, 0.3801], ["Ga", 0.3333, 0.1667, 0.3801], ["Ga", 0.5, 0.5, 0.3801], ["Ga", 0.6667, 0.8333, 0.3801], ["Ga", 0.5, 0.0, 0.3801], ["Ga", 0.6667, 0.3333, 0.3801], ["Ga", 0.8333, 0.6667, 0.3801], ["Ga", 0.8333, 0.1667, 0.3801], ["N", 0.1667, 0.6667, 0.3664], ["N", 0.3333, 1.0, 0.3664], ["N", 0.1667, 0.1667, 0.3664], ["N", 0.3333, 0.5, 0.3664], ["N", 0.5, 0.8333, 0.3664], ["N", 0.5, 0.3333, 0.3664], ["N", 0.6667, 0.6667, 0.3664], ["N", 0.8333, 1.0, 0.3664], ["N", 0.6667, 0.1667, 0.3664], ["N", 0.8333, 0.5, 0.3664], ["N", 0.0, 0.8333, 0.3664], ["N", 1.0, 0.3333, 0.3664], ["H", 0.3333, 1.0, 0.3444], ["H", 0.1667, 0.1667, 0.3444], ["H", 0.3333, 0.5, 0.3444], ["H", 0.5, 0.8333, 0.3444], ["H", 0.6667, 0.6667, 0.3444], ["H", 0.6667, 0.1667, 0.3444], ["H", 0.8333, 0.5, 0.3444], ["H", 0.0, 0.8333, 0.3444], ["H", 1.0, 0.3333, 0.3444], ["Ga", 0.9958, 0.4931, 0.9995], ["Ga", 0.1651, 0.8321, 0.9983], ["Ga", 0.9973, 0.9947, 0.9999], ["Ga", 0.163, 0.3265, 0.0009], ["Ga", 0.3273, 0.6602, 0.9989], ["Ga", 0.3318, 0.1622, 0.0006], ["Ga", 0.4933, 0.4966, 0.0003], ["Ga", 0.6654, 0.8296, 0.9995], ["Ga", 0.4969, 0.9999, 0.9997], ["Ga", 0.6645, 0.3336, 0.0015], ["Ga", 0.8267, 0.6614, 0.9988], ["Ga", 0.8295, 0.161, 0.9983], ["N", 0.1623, 0.6633, 0.0127], ["N", 0.3318, 0.9968, 0.0143], ["N", 0.1641, 0.1597, 0.0141], ["N", 0.3276, 0.4957, 0.0144], ["N", 0.4969, 0.8305, 0.0122], ["N", 0.4966, 0.3317, 0.0144], ["N", 0.6613, 0.663, 0.0139], ["N", 0.8307, 0.9967, 0.0134], ["N", 0.6662, 0.1656, 0.0135], ["N", 0.8325, 0.4995, 0.0137], ["N", 0.9953, 0.8269, 0.013], ["N", 0.9949, 0.3253, 0.0139], ["Ga", 0.1663, 0.6666, 0.055], ["Ga", 0.3331, 0.9994, 0.0558], ["Ga", 0.1664, 0.1656, 0.0559], ["Ga", 0.3328, 0.4996, 0.0558], ["Ga", 0.4995, 0.8327, 0.055], ["Ga", 0.4993, 0.3333, 0.056], ["Ga", 0.6662, 0.6663, 0.0556], ["Ga", 0.8333, 0.0, 0.0554], ["Ga", 0.6672, 0.1665, 0.0555], ["Ga", 0.8339, 0.5006, 0.0556], ["Ga", 0.9997, 0.8323, 0.0551], ["Ga", 0.999, 0.3319, 0.0556], ["N", 0.0, 0.5, 0.0696], ["N", 0.1667, 0.8333, 0.0696], ["N", 0.0, 0.0, 0.0696], ["N", 0.1667, 0.3333, 0.0696], ["N", 0.3333, 0.6667, 0.0696], ["N", 0.3333, 0.1667, 0.0696], ["N", 0.5, 0.5, 0.0696], ["N", 0.6667, 0.8333, 0.0696], ["N", 0.5, 0.0, 0.0696], ["N", 0.6667, 0.3333, 0.0696], ["N", 0.8333, 0.6667, 0.0696], ["N", 0.8333, 0.1667, 0.0696], ["Ga", 0.0, 0.5, 0.1118], ["Ga", 0.1667, 0.8333, 0.1118], ["Ga", 0.0, 0.0, 0.1118], ["Ga", 0.1667, 0.3333, 0.1118], ["Ga", 0.3333, 0.6667, 0.1118], ["Ga", 0.3333, 0.1667, 0.1118], ["Ga", 0.5, 0.5, 0.1118], ["Ga", 0.6667, 0.8333, 0.1118], ["Ga", 0.5, 0.0, 0.1118], ["Ga", 0.6667, 0.3333, 0.1118], ["Ga", 0.8333, 0.6667, 0.1118], ["Ga", 0.8333, 0.1667, 0.1118], ["N", 0.1667, 0.6667, 0.1255], ["N", 0.3333, 1.0, 0.1255], ["N", 0.1667, 0.1667, 0.1255], ["N", 0.3333, 0.5, 0.1255], ["N", 0.5, 0.8333, 0.1255], ["N", 0.5, 0.3333, 0.1255], ["N", 0.6667, 0.6667, 0.1255], ["N", 0.8333, 1.0, 0.1255], ["N", 0.6667, 0.1667, 0.1255], ["N", 0.8333, 0.5, 0.1255], ["N", 0.0, 0.8333, 0.1255], ["N", 1.0, 0.3333, 0.1255], ["Ga", 0.1667, 0.6667, 0.1676], ["Ga", 0.3333, 1.0, 0.1676], ["Ga", 0.1667, 0.1667, 0.1676], ["Ga", 0.3333, 0.5, 0.1676], ["Ga", 0.5, 0.8333, 0.1676], ["Ga", 0.5, 0.3333, 0.1676], ["Ga", 0.6667, 0.6667, 0.1676], ["Ga", 0.8333, 1.0, 0.1676], ["Ga", 0.6667, 0.1667, 0.1676], ["Ga", 0.8333, 0.5, 0.1676], ["Ga", 0.0, 0.8333, 0.1676], ["Ga", 1.0, 0.3333, 0.1676], ["N", 0.0, 0.5, 0.1814], ["N", 0.1667, 0.8333, 0.1814], ["N", 0.0, 0.0, 0.1814], ["N", 0.1667, 0.3333, 0.1814], ["N", 0.3333, 0.6667, 0.1814], ["N", 0.3333, 0.1667, 0.1814], ["N", 0.5, 0.5, 0.1814], ["N", 0.6667, 0.8333, 0.1814], ["N", 0.5, 0.0, 0.1814], ["N", 0.6667, 0.3333, 0.1814], ["N", 0.8333, 0.6667, 0.1814], ["N", 0.8333, 0.1667, 0.1814], ["Ga", 0.0, 0.5, 0.2235], ["Ga", 0.1667, 0.8333, 0.2235], ["Ga", 0.0, 0.0, 0.2235], ["Ga", 0.1667, 0.3333, 0.2235], ["Ga", 0.3333, 0.6667, 0.2235], ["Ga", 0.3333, 0.1667, 0.2235], ["Ga", 0.5, 0.5, 0.2235], ["Ga", 0.6667, 0.8333, 0.2235], ["Ga", 0.5, 0.0, 0.2235], ["Ga", 0.6667, 0.3333, 0.2235], ["Ga", 0.8333, 0.6667, 0.2235], ["Ga", 0.8333, 0.1667, 0.2235], ["N", 0.1667, 0.6667, 0.2373], ["N", 0.3333, 1.0, 0.2373], ["N", 0.1667, 0.1667, 0.2373], ["N", 0.3333, 0.5, 0.2373], ["N", 0.5, 0.8333, 0.2373], ["N", 0.5, 0.3333, 0.2373], ["N", 0.6667, 0.6667, 0.2373], ["N", 0.8333, 1.0, 0.2373], ["N", 0.6667, 0.1667, 0.2373], ["N", 0.8333, 0.5, 0.2373], ["N", 0.0, 0.8333, 0.2373], ["N", 1.0, 0.3333, 0.2373], ["H", 0.3333, 1.0, 0.2592], ["H", 0.1667, 0.1667, 0.2592], ["H", 0.3333, 0.5, 0.2592], ["H", 0.5, 0.8333, 0.2592], ["H", 0.6667, 0.6667, 0.2592], ["H", 0.6667, 0.1667, 0.2592], ["H", 0.8333, 0.5, 0.2592], ["H", 0.0, 0.8333, 0.2592], ["H", 1.0, 0.3333, 0.2592], ["O", 0.3323, 0.9784, 0.7464], ["Ga", 0.8128, 0.5896, 0.8262], ["O", 0.0988, 0.4663, 0.8637], ["O", 0.1849, 0.8599, 0.9598], ["Ga", 0.3679, 0.2575, 0.8532], ["O", 0.9876, 0.9844, 0.9598], ["Ga", 0.1419, 0.4875, 0.9384], ["O", 0.2591, 0.4074, 0.7204], ["O", 0.9825, 0.0323, 0.7967], ["Ga", 0.252, 0.7847, 0.7314], ["O", 0.9832, 0.4532, 0.961], ["Ga", 0.9156, 0.0173, 0.8765], ["O", 0.4754, 0.3597, 0.6939], ["O", 0.6719, 0.4917, 0.7986], ["O", 0.3674, 0.8065, 0.7008], ["O", 0.6689, 0.3639, 0.6435], ["Ga", 0.8442, 0.0261, 0.7159], ["O", 0.5599, 0.3446, 0.8608], ["O", 0.6723, 0.8343, 0.9588], ["Ga", 0.4222, 0.5695, 0.7292], ["O", 0.7881, 0.473, 0.9095], ["Ga", 0.5088, 0.1867, 0.9417], ["Zn", 0.5778, 0.8808, 0.833], ["O", 0.7523, 0.8784, 0.7504], ["O", 0.5999, 0.2079, 0.7924], ["Ga", 0.6833, 0.1578, 0.8214], ["Ga", 0.6838, 0.0075, 0.654], ["Ga", 0.5178, 0.1126, 0.7579], ["O", 0.0535, 0.9644, 0.747], ["Ga", 0.6432, 0.4959, 0.9386], ["O", 0.5143, 0.0271, 0.9598], ["O", 0.3449, 0.6546, 0.6428], ["Ga", 0.0024, 0.1542, 0.9369], ["Ga", 0.1554, 0.8887, 0.8718], ["O", 0.3008, 0.477, 0.918], ["Ga", 0.1241, 0.047, 0.8246], ["O", 0.8906, 0.4517, 0.7623], ["Ga", 0.5033, 0.3537, 0.6559], ["O", 0.5217, 0.0186, 0.8386], ["O", 0.0058, 0.9373, 0.8555], ["O", 0.5891, 0.0096, 0.7438], ["Ga", 0.5986, 0.8806, 0.7721], ["O", 0.9052, 0.2776, 0.8112], ["O", 0.8848, 0.767, 0.8065], ["O", 0.1623, 0.1481, 0.9194], ["O", 0.5561, 0.67, 0.6998], ["Ga", 0.7098, 0.7242, 0.7251], ["O", 0.8443, 0.6677, 0.6435], ["O", 0.3719, 0.5128, 0.7845], ["Ga", 0.3175, 0.0448, 0.6683], ["Ga", 0.1036, 0.6209, 0.8457], ["Ga", 0.8324, 0.5099, 0.6606], ["O", 0.4684, 0.094, 0.6909], ["Zn", 0.5591, 0.5204, 0.8785], ["Zn", 0.2938, 0.809, 0.9294], ["O", 0.7182, 0.0373, 0.7963], ["Zn", 0.8424, 0.8298, 0.6585], ["Ga", 0.0637, 0.3202, 0.7298], ["Ga", 0.9643, 0.5417, 0.7259], ["O", 0.6613, 0.3443, 0.9616], ["Ga", 0.1386, 0.9674, 0.9346], ["O", 0.6913, 0.9992, 0.6929], ["Ga", 0.6367, 0.9747, 0.9402], ["O", 0.507, 0.5062, 0.6404], ["O", 0.2413, 0.8082, 0.8476], ["O", 0.1415, 0.3077, 0.6453], ["O", 0.9654, 0.8068, 0.9176], ["Ga", 0.783, 0.811, 0.8324], ["O", 0.2023, 0.0945, 0.6891], ["O", 0.0074, 0.6898, 0.8694], ["O", 0.4526, 0.722, 0.7512], ["O", 0.2475, 0.9397, 0.9066], ["O", 0.8151, 0.1376, 0.9569], ["O", 0.2524, 0.2386, 0.8182], ["Ga", 0.1796, 0.3723, 0.8856], ["O", 0.1266, 0.6282, 0.9171], ["O", 0.4778, 0.4904, 0.9604], ["O", 0.5727, 0.5393, 0.7425], ["O", 0.6064, 0.2955, 0.7425], ["O", 0.3437, 0.1667, 0.9606], ["O", 0.8545, 0.9909, 0.914], ["O", 0.8993, 0.158, 0.7444], ["Ga", 0.3123, 0.6524, 0.7822], ["O", 0.4868, 0.823, 0.9208], ["Ga", 0.2509, 0.3266, 0.785], ["O", 0.5115, 0.973, 0.642], ["O", 0.7883, 0.6519, 0.9596], ["Ga", 0.0117, 0.4583, 0.792], ["O", 0.679, 0.8389, 0.6419], ["O", 0.6242, 0.7664, 0.8054], ["O", 0.0824, 0.7225, 0.7112], ["O", 0.7546, 0.9332, 0.8534], ["O", 0.175, 0.5762, 0.8104], ["O", 0.0033, 0.4178, 0.7071], ["O", 0.8543, 0.869, 0.699], ["Ga", 0.6691, 0.3075, 0.8851], ["Zn", 0.566, 0.5795, 0.7897], ["Ga", 0.2204, 0.0377, 0.7645], ["O", 0.1591, 0.3065, 0.9616], ["O", 0.0921, 0.3362, 0.7725], ["Ga", 0.5247, 0.9796, 0.7062], ["O", 0.7143, 0.6385, 0.8508], ["O", 0.9315, 0.5239, 0.8227], ["O", 0.6196, 0.6339, 0.9147], ["O", 0.3473, 0.3978, 0.8686], ["Ga", 0.466, 0.6464, 0.9339], ["O", 0.0011, 0.9957, 0.6421], ["O", 0.1745, 0.6303, 0.754], ["Ga", 0.9105, 0.1449, 0.7847], ["O", 0.8483, 0.7021, 0.7439], ["O", 0.029, 0.3161, 0.9151], ["O", 0.2166, 0.9698, 0.8006], ["Zn", 0.504, 0.6595, 0.6608], ["Zn", 0.3127, 0.7869, 0.661], ["Zn", 0.0015, 0.836, 0.7154], ["O", 0.4184, 0.842, 0.7952], ["Ga", 0.8215, 0.8191, 0.9375], ["Ga", 0.0973, 0.1465, 0.6661], ["Ga", 0.9461, 0.3045, 0.8518], ["Ga", 0.9677, 0.6392, 0.9079], ["Zn", 0.3, 0.2514, 0.7164], ["O", 0.8339, 0.1703, 0.6423], ["O", 0.6411, 0.1838, 0.9149], ["O", 0.9728, 0.4848, 0.6455], ["Zn", 0.817, 0.3188, 0.9398], ["O", 0.7983, 0.5044, 0.7003], ["O", 0.2748, 0.0668, 0.8517], ["O", 0.4902, 0.3311, 0.9197], ["O", 0.0258, 0.2006, 0.8637], ["O", 0.9995, 0.1774, 0.695], ["Zn", 0.9903, 0.3344, 0.667], ["O", 0.3637, 0.1872, 0.6408], ["O", 0.216, 0.8789, 0.6464], ["O", 0.3002, 0.2271, 0.7583], ["Ga", 0.319, 0.3124, 0.9385], ["Ga", 0.7084, 0.3853, 0.7754], ["Ga", 0.622, 0.4314, 0.7182], ["O", 0.3131, 0.636, 0.9595], ["Ga", 0.3479, 0.9334, 0.8204], ["Ga", 0.9018, 0.8556, 0.7715], ["O", 0.7629, 0.2571, 0.8568]]}, "structure_after_r2scan": {"lattice_angstrom": [[9.567, 5.524, 0.0], [-9.567, 5.524, 0.0], [0.0, 0.0, 46.48]], "sites_fractional": [["Ga", 0.0019, 0.5022, 0.6052], ["Ga", 0.1742, 0.842, 0.6071], ["Ga", 0.0041, 0.0044, 0.6029], ["Ga", 0.1691, 0.3337, 0.6059], ["Ga", 0.3367, 0.6666, 0.6042], ["Ga", 0.3387, 0.1689, 0.6015], ["Ga", 0.5027, 0.5041, 0.6012], ["Ga", 0.6704, 0.8359, 0.6016], ["Ga", 0.5031, 0.9986, 0.6039], ["Ga", 0.67, 0.3363, 0.6031], ["Ga", 0.8375, 0.6693, 0.6029], ["Ga", 0.8399, 0.1734, 0.6032], ["N", 0.169, 0.6717, 0.5923], ["N", 0.338, 0.0012, 0.59], ["N", 0.1714, 0.1701, 0.5899], ["N", 0.3322, 0.4989, 0.5898], ["N", 0.502, 0.8324, 0.589], ["N", 0.5046, 0.3368, 0.5889], ["N", 0.6721, 0.6704, 0.5891], ["N", 0.8374, 0.0046, 0.5893], ["N", 0.669, 0.1692, 0.5903], ["N", 0.8369, 0.5023, 0.5898], ["N", 0.0067, 0.8368, 0.5908], ["N", 0.0061, 0.3393, 0.5904], ["Ga", 0.1668, 0.6678, 0.5491], ["Ga", 0.3336, 0.9992, 0.548], ["Ga", 0.1671, 0.1678, 0.5479], ["Ga", 0.332, 0.4995, 0.5479], ["Ga", 0.4998, 0.833, 0.5476], ["Ga", 0.5009, 0.3337, 0.5472], ["Ga", 0.6678, 0.6674, 0.5472], ["Ga", 0.834, 0.0008, 0.5475], ["Ga", 0.6666, 0.1667, 0.548], ["Ga", 0.8341, 0.5002, 0.5478], ["Ga", 0.0018, 0.8339, 0.5483], ["Ga", 0.0014, 0.3346, 0.5483], ["N", 0.0, 0.5, 0.534], ["N", 0.1667, 0.8333, 0.534], ["N", 0.0, 0.0, 0.534], ["N", 0.1667, 0.3333, 0.534], ["N", 0.3333, 0.6667, 0.534], ["N", 0.3333, 0.1667, 0.534], ["N", 0.5, 0.5, 0.534], ["N", 0.6667, 0.8333, 0.534], ["N", 0.5, 0.0, 0.534], ["N", 0.6667, 0.3333, 0.534], ["N", 0.8333, 0.6667, 0.534], ["N", 0.8333, 0.1667, 0.534], ["Ga", 0.0, 0.5, 0.4919], ["Ga", 0.1667, 0.8333, 0.4919], ["Ga", 0.0, 0.0, 0.4919], ["Ga", 0.1667, 0.3333, 0.4919], ["Ga", 0.3333, 0.6667, 0.4919], ["Ga", 0.3333, 0.1667, 0.4919], ["Ga", 0.5, 0.5, 0.4919], ["Ga", 0.6667, 0.8333, 0.4919], ["Ga", 0.5, 0.0, 0.4919], ["Ga", 0.6667, 0.3333, 0.4919], ["Ga", 0.8333, 0.6667, 0.4919], ["Ga", 0.8333, 0.1667, 0.4919], ["N", 0.1667, 0.6667, 0.4781], ["N", 0.3333, 1.0, 0.4781], ["N", 0.1667, 0.1667, 0.4781], ["N", 0.3333, 0.5, 0.4781], ["N", 0.5, 0.8333, 0.4781], ["N", 0.5, 0.3333, 0.4781], ["N", 0.6667, 0.6667, 0.4781], ["N", 0.8333, 1.0, 0.4781], ["N", 0.6667, 0.1667, 0.4781], ["N", 0.8333, 0.5, 0.4781], ["N", 0.0, 0.8333, 0.4781], ["N", 1.0, 0.3333, 0.4781], ["Ga", 0.1667, 0.6667, 0.436], ["Ga", 0.3333, 1.0, 0.436], ["Ga", 0.1667, 0.1667, 0.436], ["Ga", 0.3333, 0.5, 0.436], ["Ga", 0.5, 0.8333, 0.436], ["Ga", 0.5, 0.3333, 0.436], ["Ga", 0.6667, 0.6667, 0.436], ["Ga", 0.8333, 1.0, 0.436], ["Ga", 0.6667, 0.1667, 0.436], ["Ga", 0.8333, 0.5, 0.436], ["Ga", 0.0, 0.8333, 0.436], ["Ga", 1.0, 0.3333, 0.436], ["N", 0.0, 0.5, 0.4222], ["N", 0.1667, 0.8333, 0.4222], ["N", 0.0, 0.0, 0.4222], ["N", 0.1667, 0.3333, 0.4222], ["N", 0.3333, 0.6667, 0.4222], ["N", 0.3333, 0.1667, 0.4222], ["N", 0.5, 0.5, 0.4222], ["N", 0.6667, 0.8333, 0.4222], ["N", 0.5, 0.0, 0.4222], ["N", 0.6667, 0.3333, 0.4222], ["N", 0.8333, 0.6667, 0.4222], ["N", 0.8333, 0.1667, 0.4222], ["Ga", 0.0, 0.5, 0.3801], ["Ga", 0.1667, 0.8333, 0.3801], ["Ga", 0.0, 0.0, 0.3801], ["Ga", 0.1667, 0.3333, 0.3801], ["Ga", 0.3333, 0.6667, 0.3801], ["Ga", 0.3333, 0.1667, 0.3801], ["Ga", 0.5, 0.5, 0.3801], ["Ga", 0.6667, 0.8333, 0.3801], ["Ga", 0.5, 0.0, 0.3801], ["Ga", 0.6667, 0.3333, 0.3801], ["Ga", 0.8333, 0.6667, 0.3801], ["Ga", 0.8333, 0.1667, 0.3801], ["N", 0.1667, 0.6667, 0.3664], ["N", 0.3333, 1.0, 0.3664], ["N", 0.1667, 0.1667, 0.3664], ["N", 0.3333, 0.5, 0.3664], ["N", 0.5, 0.8333, 0.3664], ["N", 0.5, 0.3333, 0.3664], ["N", 0.6667, 0.6667, 0.3664], ["N", 0.8333, 1.0, 0.3664], ["N", 0.6667, 0.1667, 0.3664], ["N", 0.8333, 0.5, 0.3664], ["N", 0.0, 0.8333, 0.3664], ["N", 1.0, 0.3333, 0.3664], ["H", 0.3333, 1.0, 0.3444], ["H", 0.1667, 0.1667, 0.3444], ["H", 0.3333, 0.5, 0.3444], ["H", 0.5, 0.8333, 0.3444], ["H", 0.6667, 0.6667, 0.3444], ["H", 0.6667, 0.1667, 0.3444], ["H", 0.8333, 0.5, 0.3444], ["H", 0.0, 0.8333, 0.3444], ["H", 1.0, 0.3333, 0.3444], ["Ga", 0.9956, 0.4947, 0.9998], ["Ga", 0.1643, 0.8335, 0.9993], ["Ga", 0.9968, 0.997, 0.0009], ["Ga", 0.1635, 0.3283, 0.0015], ["Ga", 0.3277, 0.6626, 0.9994], ["Ga", 0.3314, 0.1626, 0.0004], ["Ga", 0.493, 0.498, 0.0], ["Ga", 0.6656, 0.8307, 0.0], ["Ga", 0.4988, 0.002, 0.9988], ["Ga", 0.6642, 0.3349, 0.0004], ["Ga", 0.826, 0.6621, 0.9985], ["Ga", 0.8301, 0.1634, 0.9991], ["N", 0.1622, 0.6646, 0.0131], ["N", 0.3338, 0.9984, 0.0142], ["N", 0.1649, 0.161, 0.0144], ["N", 0.3286, 0.498, 0.0144], ["N", 0.4976, 0.8327, 0.0122], ["N", 0.4965, 0.3327, 0.0138], ["N", 0.6615, 0.6635, 0.0138], ["N", 0.8304, 0.9983, 0.0139], ["N", 0.6661, 0.1675, 0.0133], ["N", 0.8315, 0.5004, 0.0134], ["N", 0.9938, 0.8281, 0.0131], ["N", 0.9958, 0.3277, 0.0142], ["Ga", 0.1661, 0.6665, 0.0552], ["Ga", 0.3338, 0.9999, 0.0557], ["Ga", 0.1667, 0.1658, 0.0561], ["Ga", 0.333, 0.5, 0.0559], ["Ga", 0.4996, 0.8335, 0.055], ["Ga", 0.4995, 0.3334, 0.0557], ["Ga", 0.6662, 0.6662, 0.0556], ["Ga", 0.8331, 0.0002, 0.0558], ["Ga", 0.6668, 0.1667, 0.0554], ["Ga", 0.8334, 0.5006, 0.0555], ["Ga", 0.999, 0.8321, 0.0553], ["Ga", 0.9991, 0.3323, 0.0558], ["N", 0.0, 0.5, 0.0696], ["N", 0.1667, 0.8333, 0.0696], ["N", 0.0, 0.0, 0.0696], ["N", 0.1667, 0.3333, 0.0696], ["N", 0.3333, 0.6667, 0.0696], ["N", 0.3333, 0.1667, 0.0696], ["N", 0.5, 0.5, 0.0696], ["N", 0.6667, 0.8333, 0.0696], ["N", 0.5, 0.0, 0.0696], ["N", 0.6667, 0.3333, 0.0696], ["N", 0.8333, 0.6667, 0.0696], ["N", 0.8333, 0.1667, 0.0696], ["Ga", 0.0, 0.5, 0.1118], ["Ga", 0.1667, 0.8333, 0.1118], ["Ga", 0.0, 0.0, 0.1118], ["Ga", 0.1667, 0.3333, 0.1118], ["Ga", 0.3333, 0.6667, 0.1118], ["Ga", 0.3333, 0.1667, 0.1118], ["Ga", 0.5, 0.5, 0.1118], ["Ga", 0.6667, 0.8333, 0.1118], ["Ga", 0.5, 0.0, 0.1118], ["Ga", 0.6667, 0.3333, 0.1118], ["Ga", 0.8333, 0.6667, 0.1118], ["Ga", 0.8333, 0.1667, 0.1118], ["N", 0.1667, 0.6667, 0.1255], ["N", 0.3333, 1.0, 0.1255], ["N", 0.1667, 0.1667, 0.1255], ["N", 0.3333, 0.5, 0.1255], ["N", 0.5, 0.8333, 0.1255], ["N", 0.5, 0.3333, 0.1255], ["N", 0.6667, 0.6667, 0.1255], ["N", 0.8333, 1.0, 0.1255], ["N", 0.6667, 0.1667, 0.1255], ["N", 0.8333, 0.5, 0.1255], ["N", 0.0, 0.8333, 0.1255], ["N", 1.0, 0.3333, 0.1255], ["Ga", 0.1667, 0.6667, 0.1676], ["Ga", 0.3333, 1.0, 0.1676], ["Ga", 0.1667, 0.1667, 0.1676], ["Ga", 0.3333, 0.5, 0.1676], ["Ga", 0.5, 0.8333, 0.1676], ["Ga", 0.5, 0.3333, 0.1676], ["Ga", 0.6667, 0.6667, 0.1676], ["Ga", 0.8333, 1.0, 0.1676], ["Ga", 0.6667, 0.1667, 0.1676], ["Ga", 0.8333, 0.5, 0.1676], ["Ga", 0.0, 0.8333, 0.1676], ["Ga", 1.0, 0.3333, 0.1676], ["N", 0.0, 0.5, 0.1814], ["N", 0.1667, 0.8333, 0.1814], ["N", 0.0, 0.0, 0.1814], ["N", 0.1667, 0.3333, 0.1814], ["N", 0.3333, 0.6667, 0.1814], ["N", 0.3333, 0.1667, 0.1814], ["N", 0.5, 0.5, 0.1814], ["N", 0.6667, 0.8333, 0.1814], ["N", 0.5, 0.0, 0.1814], ["N", 0.6667, 0.3333, 0.1814], ["N", 0.8333, 0.6667, 0.1814], ["N", 0.8333, 0.1667, 0.1814], ["Ga", 0.0, 0.5, 0.2235], ["Ga", 0.1667, 0.8333, 0.2235], ["Ga", 0.0, 0.0, 0.2235], ["Ga", 0.1667, 0.3333, 0.2235], ["Ga", 0.3333, 0.6667, 0.2235], ["Ga", 0.3333, 0.1667, 0.2235], ["Ga", 0.5, 0.5, 0.2235], ["Ga", 0.6667, 0.8333, 0.2235], ["Ga", 0.5, 0.0, 0.2235], ["Ga", 0.6667, 0.3333, 0.2235], ["Ga", 0.8333, 0.6667, 0.2235], ["Ga", 0.8333, 0.1667, 0.2235], ["N", 0.1667, 0.6667, 0.2373], ["N", 0.3333, 1.0, 0.2373], ["N", 0.1667, 0.1667, 0.2373], ["N", 0.3333, 0.5, 0.2373], ["N", 0.5, 0.8333, 0.2373], ["N", 0.5, 0.3333, 0.2373], ["N", 0.6667, 0.6667, 0.2373], ["N", 0.8333, 1.0, 0.2373], ["N", 0.6667, 0.1667, 0.2373], ["N", 0.8333, 0.5, 0.2373], ["N", 0.0, 0.8333, 0.2373], ["N", 1.0, 0.3333, 0.2373], ["H", 0.3333, 1.0, 0.2592], ["H", 0.1667, 0.1667, 0.2592], ["H", 0.3333, 0.5, 0.2592], ["H", 0.5, 0.8333, 0.2592], ["H", 0.6667, 0.6667, 0.2592], ["H", 0.6667, 0.1667, 0.2592], ["H", 0.8333, 0.5, 0.2592], ["H", 0.0, 0.8333, 0.2592], ["H", 1.0, 0.3333, 0.2592], ["O", 0.329, 0.9757, 0.7508], ["Ga", 0.8345, 0.6191, 0.8235], ["O", 0.0888, 0.4767, 0.8671], ["O", 0.1821, 0.862, 0.9609], ["Ga", 0.3472, 0.2512, 0.8542], ["O", 0.9876, 0.9919, 0.9606], ["Ga", 0.1405, 0.4992, 0.9383], ["O", 0.2676, 0.416, 0.7198], ["O", 0.9829, 0.0504, 0.7957], ["Ga", 0.2521, 0.784, 0.7362], ["O", 0.9824, 0.4584, 0.9612], ["Ga", 0.8707, 0.0259, 0.8765], ["O", 0.4781, 0.3596, 0.6939], ["O", 0.6994, 0.5066, 0.7967], ["O", 0.3617, 0.7938, 0.7045], ["O", 0.6688, 0.3641, 0.6435], ["Ga", 0.848, 0.0412, 0.7171], ["O", 0.5405, 0.3416, 0.8612], ["O", 0.6783, 0.8361, 0.9596], ["Ga", 0.4252, 0.582, 0.7282], ["O", 0.7898, 0.493, 0.9063], ["Ga", 0.5076, 0.1849, 0.9397], ["Zn", 0.5225, 0.8868, 0.8477], ["O", 0.7569, 0.9027, 0.7476], ["O", 0.5986, 0.2183, 0.7901], ["Ga", 0.6734, 0.1653, 0.8202], ["Ga", 0.6852, 0.0099, 0.6549], ["Ga", 0.5165, 0.1262, 0.7554], ["O", 0.0527, 0.9711, 0.749], ["Ga", 0.6417, 0.4995, 0.9368], ["O", 0.52, 0.0273, 0.9584], ["O", 0.3456, 0.6586, 0.6435], ["Ga", 0.0022, 0.1616, 0.9385], ["Ga", 0.214, 0.9057, 0.8768], ["O", 0.292, 0.4818, 0.9184], ["Ga", 0.0939, 0.0318, 0.8268], ["O", 0.9067, 0.4696, 0.7609], ["Ga", 0.5023, 0.3524, 0.656], ["O", 0.5073, 0.0525, 0.8385], ["O", 0.9445, 0.9447, 0.8529], ["O", 0.5824, 0.0107, 0.746], ["Ga", 0.6132, 0.8977, 0.7754], ["O", 0.9276, 0.3187, 0.808], ["O", 0.9148, 0.7977, 0.8081], ["O", 0.159, 0.1537, 0.92], ["O", 0.5583, 0.685, 0.6995], ["Ga", 0.7124, 0.7418, 0.7247], ["O", 0.8433, 0.6696, 0.6431], ["O", 0.3935, 0.513, 0.7911], ["Ga", 0.3141, 0.0428, 0.6696], ["Ga", 0.1287, 0.6392, 0.8477], ["Ga", 0.8322, 0.5121, 0.6595], ["O", 0.4543, 0.0776, 0.6943], ["Zn", 0.5584, 0.5234, 0.8758], ["Zn", 0.3058, 0.8162, 0.9347], ["O", 0.7325, 0.0638, 0.7976], ["Zn", 0.8465, 0.8332, 0.659], ["Ga", 0.0738, 0.3321, 0.7302], ["Ga", 0.9567, 0.5406, 0.7234], ["O", 0.6602, 0.3446, 0.9605], ["Ga", 0.1553, 0.9855, 0.9364], ["O", 0.6924, 0.0071, 0.6939], ["Ga", 0.6493, 0.9726, 0.9392], ["O", 0.506, 0.5053, 0.6406], ["O", 0.2958, 0.8202, 0.8515], ["O", 0.144, 0.3098, 0.6454], ["O", 0.9791, 0.8255, 0.9185], ["Ga", 0.7732, 0.8228, 0.8334], ["O", 0.205, 0.101, 0.6897], ["O", 0.0515, 0.732, 0.8706], ["O", 0.4608, 0.7224, 0.7543], ["O", 0.2912, 0.9712, 0.9117], ["O", 0.8201, 0.1432, 0.9581], ["O", 0.2434, 0.2239, 0.8189], ["Ga", 0.1627, 0.3709, 0.8864], ["O", 0.1299, 0.6438, 0.9184], ["O", 0.4758, 0.4932, 0.96], ["O", 0.5718, 0.5457, 0.7412], ["O", 0.6246, 0.3071, 0.7401], ["O", 0.3375, 0.1614, 0.9602], ["O", 0.8339, 0.9954, 0.9155], ["O", 0.9011, 0.1822, 0.7443], ["Ga", 0.3389, 0.6519, 0.7874], ["O", 0.4924, 0.8241, 0.9204], ["Ga", 0.2648, 0.3287, 0.7866], ["O", 0.5129, 0.9761, 0.643], ["O", 0.7887, 0.6551, 0.9587], ["Ga", 0.0421, 0.5055, 0.791], ["O", 0.6809, 0.8417, 0.6423], ["O", 0.675, 0.787, 0.7973], ["O", 0.085, 0.7274, 0.7161], ["O", 0.6967, 0.9103, 0.8568], ["O", 0.199, 0.5801, 0.8153], ["O", 0.0183, 0.4323, 0.7063], ["O", 0.8608, 0.8778, 0.6989], ["Ga", 0.6687, 0.3212, 0.8833], ["Zn", 0.5899, 0.589, 0.7857], ["Ga", 0.2156, 0.0381, 0.7676], ["O", 0.1606, 0.308, 0.9624], ["O", 0.1159, 0.3435, 0.7713], ["Ga", 0.5216, 0.9682, 0.7084], ["O", 0.7148, 0.6434, 0.8482], ["O", 0.9678, 0.5691, 0.8224], ["O", 0.6069, 0.6253, 0.9127], ["O", 0.325, 0.3902, 0.8696], ["Ga", 0.4622, 0.6446, 0.9324], ["O", 0.0045, 0.9991, 0.6424], ["O", 0.1901, 0.6423, 0.7625], ["Ga", 0.9258, 0.1759, 0.7846], ["O", 0.8393, 0.7138, 0.7457], ["O", 0.0216, 0.3202, 0.917], ["O", 0.2111, 0.9644, 0.8035], ["Zn", 0.5065, 0.6613, 0.6602], ["Zn", 0.3133, 0.7867, 0.6638], ["Zn", 0.9993, 0.8394, 0.7186], ["O", 0.4438, 0.8412, 0.802], ["Ga", 0.8349, 0.8312, 0.9395], ["Ga", 0.0981, 0.1491, 0.6667], ["Ga", 0.9461, 0.3287, 0.8482], ["Ga", 0.9743, 0.6574, 0.9073], ["Zn", 0.3043, 0.2557, 0.7177], ["O", 0.8366, 0.1712, 0.6429], ["O", 0.6494, 0.1989, 0.9127], ["O", 0.973, 0.4861, 0.6453], ["Zn", 0.8204, 0.3184, 0.9389], ["O", 0.8019, 0.5145, 0.6992], ["O", 0.2307, 0.0578, 0.8572], ["O", 0.4853, 0.3299, 0.92], ["O", 0.9952, 0.2074, 0.8645], ["O", 0.004, 0.1848, 0.6956], ["Zn", 0.9964, 0.3402, 0.6671], ["O", 0.3662, 0.1838, 0.6412], ["O", 0.2158, 0.876, 0.6475], ["O", 0.314, 0.2281, 0.7594], ["Ga", 0.3175, 0.3167, 0.9384], ["Ga", 0.7246, 0.3914, 0.7741], ["Ga", 0.6254, 0.4423, 0.7179], ["O", 0.3132, 0.6458, 0.9598], ["Ga", 0.348, 0.9336, 0.8178], ["Ga", 0.8907, 0.8694, 0.7736], ["O", 0.7609, 0.2791, 0.8529]]}, "definitions": "The barrier for holes is the channel's valence edge less the insulator's, and that for electrons is the insulator's conduction edge less the channel's. By our own rule, the glass's valence edge passes over one filled level for every 20 anions, which in oxides usually puts it 0.2 to 0.7 eV under the highest, and with nitrogen can put it further. Its conduction edge passes over up to as many empty levels that are spread over fewer than ten atoms.", "run_times": ["r²SCAN and HSE06 on the channel's crystal (4 atoms): 11 s on 16 vCPUs (Intel Xeon).", "melt, quench and vibrations of the glass with PET-MAD, 6 runs (132 atoms): 1,485 to 2,927 s each on 4 vCPUs (AMD EPYC, Intel Xeon).", "r²SCAN relaxation of the glass in the DFT code, 6 runs (132 atoms): 307 to 552 s each on 16 vCPUs (Intel Xeon).", "levels of the glass in the DFT code, once with HSE06 and twice with dielectric-dependent PBE0, 6 runs (132 atoms): 483 to 1,425 s each on 16 vCPUs (AMD EPYC, Intel Xeon).", "melt and quench of the insulator on the channel with PET-MAD, 10 runs (309 atoms): 1,252 to 4,178 s each on 16 vCPUs (AMD EPYC, Intel Xeon).", "r²SCAN relaxation of the stack in the DFT code, 10 runs (399 atoms): 304 to 793 s each on 16 vCPUs (AMD EPYC, Intel Xeon)."]}